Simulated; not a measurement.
{"formula": "CH10AlFN2O6P2", "space_group": "Cmcm", "property": "large polarons", "method": {"name": "r²SCAN+rVV10, by Fröhlich's model and Feynman's solution of it, from the band masses, the Born charges and the vibrations at Γ, with the response to a field in r²SCAN", "program": "dft", "known_error": "In our tests on six simple semiconductors and halides, the electrons' coupling lay within 20% of the value that follows from measurements in five (listed by Devreese, arXiv:cond-mat/0004497) and was half of it in CuCl (whose measured phonon we took from memory), and holes, edges of d or f bands and compounds of Pb, Bi or Po weren't tested."}, "notes": ["Masses are in electron masses, at the polar phonons' energy from each band edge, and α is the Fröhlich coupling. The model leaves out short-range forces, which can trap a carrier whatever its α.", "Here k is in the reciprocal vectors of the cell that is given.", "The remaining notes are on the crystal's structure and ground state.", "The gap in r²SCAN+rVV10 is typically 20 to 30% too narrow, by our tests."], "structure": {"cell": {"a": 16.613, "b": 7.374, "c": 7}, "sites": [["N", "8g", 0.1782, 0.238, 0.25], ["H", "8f", 0, 0.5167, 0.6261], ["H", "8g", 0.1764, 0.3792, 0.25], ["H", "8g", 0.2373, 0.1919, 0.25], ["H", "16h", 0.1477, 0.1944, 0.1301], ["Al", "4a", 0, 0, 0], ["C", "4c", 0, 0.5726, 0.25], ["P", "8g", 0.0885, 0.7166, 0.25], ["O", "8g", 0.1652, 0.6086, 0.25], ["O", "16h", 0.0807, 0.1639, 0.5701], ["F", "4c", 0, 0.0935, 0.25]], "relaxed_in": "r²SCAN+rVV10", "starting_structure": "a measured one from the Crystallography Open Database"}, "values": {"electron_frohlich_coupling": 2.5, "electron_polaron_binding_meV": 191, "electron_polaron_mass_m_e": 0.93, "hole_frohlich_coupling": 9.23, "hole_polaron_binding_meV": null, "hole_polaron_mass_m_e": null, "mean_longitudinal_polar_phonon_meV": 74}, "ground_state": {"method": "r²SCAN+rVV10", "program": "dft", "energy_above_hull_meV_per_atom": 0, "magnetic_order": "none"}, "notes_on_the_results": {"notes": ["ε∞ is 2.35 and ε₀ is 5.06, and 1/ε∞ − 1/ε₀, as a mean over directions, is 0.228. The longitudinal polar modes that screen most lie between 26 and 150 meV. One mean stands for them only roughly.", "Electrons, at Γ: the conductivity mass is 0.57, and α uses ⟨√m⟩² = 0.57. Summed over the polar modes, α is 2.50, and with a mean phonon of 74 meV the length √(ħ/2mω) is 9.5 Å. The polaron is bound by 191 meV, and its mass is 0.93.", "Holes, at the zone-boundary point k = (1, 0, 0): the conductivity mass is 7.3, and α uses ⟨√m⟩² = 7.7, over 2 bands. Summed over the polar modes, α is 9.23, and with a mean phonon of 74 meV the length √(ħ/2mω) is 2.6 Å. The polaron is bound by 880 meV, and its mass is 940. With the band's anisotropy, the coupling is taken to add to the polaron's mass as α = 10.27 would in a round band. The bands' mixing, which is left out, would make the polaron heavier. By direction and band, the masses run from about 3.7 to 22 or more, so one mass stands for them only roughly. The polaron's binding and mass count as no value, since so strongly coupled a carrier may well trap itself and hop, which a large polaron's model doesn't describe."]}, "run_times": {"this_property": ["r²SCAN+rVV10 finite-difference Γ-point phonons with their ground state (46 atoms, 24 k-points): 4.7 min on 16 vCPUs (Intel Xeon).", "r²SCAN DFPT permittivity and Born charges with their ground state (46 atoms, 24 k-points, further k-points of its own for the field's response): 17 s on 16 vCPUs (AMD EPYC).", "r²SCAN+rVV10 single point with band energies, 2 runs (46 atoms, 24 k-points, bands at 56 k-points): 17 s each on 16 vCPUs (Intel Xeon).", "Together these used 89 vCPU-minutes."]}}